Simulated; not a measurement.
{"formula": "Ti2NbMo", "space_group": "C2/m", "property": "electric field gradients and quadrupole couplings", "method": {"name": "r²SCAN", "program": "dft", "known_error": "In our tests on 74 crystals, none a known magnet or with a U, 83 quadrupole couplings lay typically 10% from the measured ones, but small ones can be far off, and in four salts with nearly degenerate d orbitals Fe's Mössbauer splittings were mostly 1.6 to 3 times too large."}, "notes": ["The gradients are for atoms at rest. Vzz is the tensor's principal value of largest size. A coupling is the size of eQVzz/h, for the isotope's tabulated quadrupole moment Q (Stone, IAEA, INDC(NDS)-0833, 2021). A site's number counts its element's sites in the structure's order.", "The gradients are those of the magnetic state, whose order, uneven filling of the orbitals or slight distortion can give a site a gradient or an asymmetry that the structure's symmetry forbids. Where it makes a site's atoms differ, the largest is given. An NQR line leaves out the hyperfine field of that order, which would split it.", "The remaining notes are on the crystal's structure and ground state.", "r²SCAN can give a metal moments that are too large, or that the real one lacks, and can choose the wrong order."], "caution": "Some of these results are doubtful; see the notes after them.", "structure": {"cell": {"a": 6.429, "b": 6.426, "c": 7.192, "beta": 114.24}, "sites": [["Ti", "4e", 0.25, 0.25, 0], ["Ti", "4i", 0.1219, 0, 0.264], ["Nb", "4i", 0.3737, 0, 0.7303], ["Mo", "4h", 0, 0.2501, 0.5]], "relaxed_in": "r²SCAN", "starting_structure": "a calculated one from the Alexandria database"}, "values": {"sites": {"Ti1": {"Vzz_1e21_V_per_m2": -0.62, "asymmetry": 0.64, "isotope": "49Ti", "quadrupole_coupling_size_MHz": 3.73, "highest_NQR_line_MHz": 0.764}, "Ti2": {"Vzz_1e21_V_per_m2": -0.4, "asymmetry": 0.46, "isotope": "49Ti", "quadrupole_coupling_size_MHz": 2.4, "highest_NQR_line_MHz": 0.503}, "Nb": {"Vzz_1e21_V_per_m2": -2.3, "asymmetry": 0.73, "Vzz_axis": "at 89° to its shortest bond (to Mo)", "isotope": "93Nb", "quadrupole_coupling_size_MHz": 17.8, "highest_NQR_line_MHz": 2.83}, "Mo": {"Vzz_1e21_V_per_m2": 4.04, "asymmetry": 0.91, "isotope": "95Mo", "quadrupole_coupling_size_MHz": 2.15, "highest_NQR_line_MHz": 0.576}}}, "ground_state": {"method": "r²SCAN", "program": "dft", "energy_above_hull_meV_per_atom": 47, "magnetic_order": "antiferromagnetic"}, "notes_on_the_results": {"notes": ["By Löwdin's projections, Nb's d orbitals hold 4.48 electrons, and dxy + dx²−y² − (dxz + dyz)/2 − dz² is +0.01, with z along the axis of Vzz. These counts move charge from anions to cations, so they compare only between sites with like neighbours, and to about 0.03 electron. A positive imbalance makes Vzz more positive, but uneven p orbitals, which aren't counted, often outweigh it.", "At Ti1, Ti2 and Mo, a coarser mesh of k-points may change the gradient by up to a quarter, or by 0.04 × 10²¹ V/m² where it is small.", "Where the asymmetry is near 1, Vzz's sign and axis say little."]}, "run_times": {"this_property": ["r²SCAN single point with electric field gradients, 2 runs (8 atoms, spin-polarised): 4.3 min (1,500 k-points) and 5.9 min (3,087 k-points) on 16 vCPUs (Intel Xeon).", "r²SCAN single point (8 atoms, 700 k-points, spin-polarised): 1.8 min on 16 vCPUs (Intel Xeon).", "Together these used 3.2 vCPU-hours."]}}